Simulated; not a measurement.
{"formula": "Pb5I2F8", "space_group": "R3m", "property": "relaxed structure and formation energy", "method": {"name": "r²SCAN+rVV10", "program": "dft", "known_error": "On layered crystals in our tests, it missed measured formation enthalpies by 0.08 eV per atom and volumes by 1.9% on average; but in 131 F-rich crystals, r²SCAN+rVV10, mostly without a U, made every volume smaller than the measured one, by 6% on average. Its competing phases and elements may have used any of our builds. Put on one zero, their energies agreed within 0.13 meV per atom in nine of ten, but about one magnetic run in fifty ended in another state."}, "notes": ["The values with spin–orbit coupling rest on a further run, with no atom moved. All the others leave it out. In our tests on four compounds of Pb, formation energies lay 0.12 eV per atom below measured enthalpies on average without the coupling, and 0.03 below with it.", "The hull is built from a list of measured and predicted phases of these elements, in the same method. Most of those were relaxed by a learned potential and then loosely by DFT, which in a few left the potential's cell as it was.", "Without spin–orbit coupling, which lowers free atoms of Tl, Pb, Bi and Po, the cohesive energy is too high.", "A label such as Pb1 counts that element's sites, in the structure's order.", "The formation energy is relative to fcc Pb, solid I₂ and F₂ molecules.", "Our list of phases has no other structure of this formula, so none was compared.", "Without spin–orbit coupling, the gap in r²SCAN+rVV10 of a halide of Tl or Pb is typically about 10% too narrow.", "With spin–orbit coupling a gap in r²SCAN+rVV10 is usually too narrow, so it needn't be nearer the real one than the gap without."], "caution": "Some of these results are doubtful; see the notes after them.", "values": {"formation_energy_eV_per_atom": -2.186, "energy_above_hull_meV_per_atom": 48, "cohesive_energy_eV_per_atom": 3.89, "band_gap_eV": 3.18, "gap_is_direct": false, "least_direct_gap_eV": 3.67, "density_g_per_cm3": 8.03, "volume_Å3_per_atom": 19.87, "magnetic_order": "none", "formation_energy_with_spin_orbit_eV_per_atom": -2.064, "band_gap_with_spin_orbit_eV": 2.45, "least_direct_gap_with_spin_orbit_eV": 3.01, "dimensions_of_bonding": 3, "is_polar": true, "nearest_neighbours_Å": {"Pb–F": 2.26, "F–F": 2.6, "Pb–I": 3.36}, "neighbours": {"Pb1": "4 F (1 at 2.26 and 3 at 2.53 Å) and 3 I at 3.37 Å", "Pb2 and Pb5": "7 F at 2.38 to 2.76 Å and 3 I at 3.60 to 3.61 Å", "Pb3": "11 F at 2.49 to 2.97 Å", "Pb4": "7 F (3 at 2.50, 1 at 2.56 and 3 at 2.91 Å) and 3 I at 3.36 Å", "I1 and I2": "6 Pb at 3.36 to 3.61 Å", "F1, F2 and F5": "4 Pb at 2.38 to 2.50 Å", "F3": "4 Pb (3 at 2.53 and 1 at 2.90 Å)", "F4": "4 Pb (3 at 2.47 and 1 at 2.56 Å)", "F6": "6 F (3 at 2.66 and 3 at 2.71 Å) and 6 Pb (3 at 2.76 and 3 at 2.91 Å)", "F7": "3 F at 2.60 Å and 6 Pb (3 at 2.71 and 3 at 2.97 Å)", "F8": "4 Pb (1 at 2.26 and 3 at 2.74 Å)"}, "shortest_distances_of_other_pairs_Å": {"Pb–Pb": 3.72}, "lowest_mixture_of_other_formulas": [{"formula": "Pb3IF5", "space_group": "P4_2/mnm", "share_of_atoms": 0.9, "formation_energy_eV_per_atom": -2.295, "structure_is_by_analogy": true}, {"formula": "PbIF", "space_group": "P4/nmm", "share_of_atoms": 0.1, "formation_energy_eV_per_atom": -1.685, "structure_is_from": "the Materials Project"}], "energy_above_that_mixture_meV_per_atom": 48}, "structure": {"cell": {"a": 4.266, "c": 56.711}, "sites": [["Pb", "3a", 0, 0, 0], ["Pb", "3a", 0, 0, 0.0868], ["Pb", "3a", 0, 0, 0.2721], ["Pb", "3a", 0, 0, 0.4694], ["Pb", "3a", 0, 0, 0.5562], ["I", "3a", 0, 0, 0.7072], ["I", "3a", 0, 0, 0.8431], ["F", "3a", 0, 0, 0.1287], ["F", "3a", 0, 0, 0.2283], ["F", "3a", 0, 0, 0.3233], ["F", "3a", 0, 0, 0.4242], ["F", "3a", 0, 0, 0.5985], ["F", "3a", 0, 0, 0.7753], ["F", "3a", 0, 0, 0.9096], ["F", "3a", 0, 0, 0.9601]], "relaxed_in": "r²SCAN+rVV10", "before_relaxation": {"source": "a calculated one from the Materials Project", "space_group": "R3m", "cell": {"a": 4.339, "c": 58.394}, "sites": [["Pb", "3a", 0, 0, 0], ["Pb", "3a", 0, 0, 0.0862], ["Pb", "3a", 0, 0, 0.2735], ["Pb", "3a", 0, 0, 0.4689], ["Pb", "3a", 0, 0, 0.5574], ["I", "3a", 0, 0, 0.7044], ["I", "3a", 0, 0, 0.8403], ["F", "3a", 0, 0, 0.1277], ["F", "3a", 0, 0, 0.2268], ["F", "3a", 0, 0, 0.3218], ["F", "3a", 0, 0, 0.4202], ["F", "3a", 0, 0, 0.5992], ["F", "3a", 0, 0, 0.7731], ["F", "3a", 0, 0, 0.9094], ["F", "3a", 0, 0, 0.9599]]}}, "notes_on_the_results": {"notes": ["DFT reaches this structure both by itself and after a learned potential has taken the relaxation's first steps. Its relaxation looked for no distortion of lower symmetry, except any that an order of spins or orbitals brings. A separate calculation of its harmonic phonons, in the same method, gave an imaginary mode. That may mean that the crystal would distort at 0 K. These values are for the structure as given.", "Through its 3 I and 4 F, Pb1 shares a face with 1 Pb, edges with 9 Pb, and corners with 6 Pb. Through their 3 I and 7 F, Pb2, Pb4 and Pb5 each share faces with 10 Pb, and corners with 9 Pb. Through its 11 F, Pb3 shares faces with 9 Pb, edges with 3 Pb, and corners with 3 Pb.", "The crystal's strongest bonds, judged by their lengths, formed layers before its relaxation, and now form a three-dimensional network. A bond that joins them, Pb–I, has shortened from 3.87 to 3.61 Å.", "No moments survive from a start with parallel spins.", "The band gap is indirect, from Γ to the zone-boundary point k = (0, 0.5, 1). The least direct gap lies at a point near k = (0, 0.33, 0.17). Here k is in the reciprocal axes of the conventional cell."]}, "run_times": {"relaxation_and_ground_state": ["r²SCAN+rVV10 single point, 3 runs (15 atoms): from 9 s (25 k-points) to 20 s (49 k-points, spin-polarised) on 4 vCPUs (AMD EPYC), summing to 48 s.", "r²SCAN+rVV10 relaxation, 2 runs (15 atoms): 10 s (169 k-points, 2 steps) and 15 s (49 k-points, 10 steps) on 16 vCPUs (AMD EPYC).", "r²SCAN+rVV10 relaxation, 2 runs (15 atoms, 25 k-points): 17 s (4 steps) and 23 s (9 steps) on 4 vCPUs (AMD EPYC).", "r²SCAN+rVV10 single point with band energies (15 atoms, 49 k-points, bands at 29 k-points): 9 s on 16 vCPUs (AMD EPYC).", "r²SCAN+rVV10 single point with band energies (15 atoms, 49 k-points, bands at 19 k-points): 21 s on 4 vCPUs (AMD EPYC).", "r²SCAN+rVV10+SOC single point with band energies, 2 runs (15 atoms, 25 k-points): 18 s (bands at 12 k-points) and 40 min (with a search for the band edges over many further k-points) on 16 vCPUs (AMD EPYC).", "Together these used 11 vCPU-hours."]}}